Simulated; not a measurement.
{"reaction": "Sn(OEt)2 → Sn(OEt) + OEt", "what": "Loss of OEt from diethoxotin as a radical, in the gas", "ligands": {"OEt": "ethoxo"}, "about": "Each species is calculated as one uncharged molecule in vacuum, in its lowest form found, whatever its form in a real solid, liquid or vapour. Molecules are chosen to fill series, and some have never been made.", "series": ["Loss of OEt from M(OEt)2 as a radical, in the gas", "Loss of X from SnX2 as a radical, in the gas"], "method": {"program": "The DFT code, in Gaussian basis sets, with all electrons and scalar relativity (X2C).", "structures": "Shapes, conformers and spins were searched with the learned potential OrbMol-v2. The lowest few of each spin were then relaxed in PBE0-D3(BJ), which also gave the harmonic vibrations. That used x2c-TZVPPall on C and H, and the energies' basis on other atoms.", "energies": "Single points on those structures, each with a search for lower electronic states, in x2c-TZVPPall (quadruple zeta from K on) with added diffuse functions, and with no counterpoise correction. Open shells are unrestricted, and so is a singlet where that lowers it. Each species has the spin that is lowest in ωB97M-V, which is the main method. ωB97M(2) is a double hybrid.", "CCSD(T)": "On restricted Hartree–Fock orbitals, in x2c-TZVPPall, plus MP2's change on going to x2c-QZVPPall with added diffuse functions. Hf to Hg instead have cc-pwCVTZ-PP and cc-pwCVQZ-PP, with core potentials. The valence is correlated, with any shells just under it, and the rest is frozen. It isn't extrapolated to a complete basis.", "thermal_terms": "An ideal gas at 1 bar, of rigid rotors with PBE0-D3(BJ)'s unscaled harmonic vibrations. The entropy of modes under about 100 cm⁻¹ is damped by Grimme's formula. Only one conformer counts, so entropies and free energies of floppy molecules are rough. All the methods share these terms, and the spin–orbit shift.", "charges_and_bond_orders": "Intrinsic charges and spin populations come from the DFT code's own form of intrinsic atomic orbitals, and bond orders are Wiberg–Mayer indices in similar orbitals.", "spin_orbit_coupling": "Its shift is that of self-consistent two-component PBE0, in a triple-zeta basis with spin–orbit core potentials on heavy atoms. A light degenerate radical has its first-order lowering instead, and a free F, Cl or Br atom has its hydride's shift plus that lowering (an atom's from the DFT code's built-in PBE atom)."}, "check_against_measurements": "This reaction counts as unchecked, as the check had too few cases like it. On 36 measured main-group bond enthalpies (nearly all to H, halogens or alkyls, and none of them to Ga or In), ωB97M-V is off by a mean of 10 kJ/mol (3.1%), and passes the marks that were set beforehand.", "check_of_the_search": "Of 139 random reactions that were searched again, with 2.5 times the effort and other random starts, 0 of 263 species and 2 of 32 saddles came out over 4 kJ/mol lower. The largest fall in a barrier was 41 kJ/mol (13%). The reaction enthalpies moved by a mean of 0.1 kJ/mol (0.04%). That leaves out 1 whose repeat hadn't ended.", "products_less_reactants": {"enthalpy_at_298_K_kJ_per_mol": {"ωB97M-V": 337.8, "PBE0-D3(BJ)": 324.1, "r²SCAN-D4": 326.4, "ωB97M(2)": 349.1, "CCSD(T)": 349.3}, "agreement": "The 5 values agree on its sign. They span 25 kJ/mol, or 7% of ωB97M-V's.", "its_parts_kJ_per_mol": {"ωB97M-V electronic energy": 358.3, "spin–orbit shift": -6.8, "PBE0-D3(BJ) zero-point energy": -15.3, "heating to 298 K": 1.6}, "PBE0-D3(BJ)_entropy_at_298_K_J_per_mol_K": 188, "ωB97M-V_Gibbs_energy_at_1_bar_kJ_per_mol": {"298 K": 282, "500 K": 241, "700 K": 201}, "D3(BJ)_dispersion's_part_of_PBE0's_value_kJ_per_mol": 10.2}, "the_broken_bond_in_PBE0-D3(BJ)": {"ligand": "OEt", "distances_Å": {"Sn–O": 1.987}, "bond_order": 0.81, "relaxed_force_constant_N_per_m": 282, "ligand's_intrinsic_charge_e": -0.49, "ligand's_Bader_charge_e": -0.66, "electronic_energy_to_part_the_unrelaxed_fragments_kJ_per_mol": 352, "their_relaxation_afterwards_kJ_per_mol": {"the rest": -1, "the ligand": -8}}, "ceilings_on_the_rate": {"method": "A rough ceiling, as no path was searched: the equilibrium constant, times the rate at which the two products would rejoin if every collision of hard spheres 5 Å across did so, and at most kT/h. A barrier to rejoining, a change of spin or the need to line up makes the real rate lower, perhaps by powers of ten. It's the forward rate alone, in the high-pressure limit, so a small molecule at a reactor's pressure can be far slower, and a surface far faster. The rates aren't checked against measurements, and an error of 10 kJ/mol changes one 8-fold at 300 °C. The methods share their entropies, whose error can be tenfold too, and isn't in the spread.", "200 °C": {"log10_of_the_rate_per_s": {"ωB97M-V": -17.4, "PBE0-D3(BJ)": -15.9, "r²SCAN-D4": -16.2, "ωB97M(2)": -18.7, "CCSD(T)": -18.7}, "spread_across_methods_in_powers_of_ten": 2.8, "in_ωB97M-V": {"set_by": "the products' parting", "ΔH_kJ_per_mol": 337, "log10_of_the_prefactor_of_exp(−ΔH/RT)_per_s": 19.7}}, "300 °C": {"log10_of_the_rate_per_s": {"ωB97M-V": -10.9, "PBE0-D3(BJ)": -9.7, "r²SCAN-D4": -9.9, "ωB97M(2)": -11.9, "CCSD(T)": -12.0}, "spread_across_methods_in_powers_of_ten": 2.3, "in_ωB97M-V": {"set_by": "the products' parting", "ΔH_kJ_per_mol": 336, "log10_of_the_prefactor_of_exp(−ΔH/RT)_per_s": 19.7}}, "400 °C": {"log10_of_the_rate_per_s": {"ωB97M-V": -6.3, "PBE0-D3(BJ)": -5.2, "r²SCAN-D4": -5.4, "ωB97M(2)": -7.2, "CCSD(T)": -7.2}, "spread_across_methods_in_powers_of_ten": 2.0, "in_ωB97M-V": {"set_by": "the products' parting", "ΔH_kJ_per_mol": 335, "log10_of_the_prefactor_of_exp(−ΔH/RT)_per_s": 19.7}}}, "species": [{"species": "Sn(OEt)2", "name": "diethoxotin", "formula": "C4H10O2Sn", "spin": "singlet", "spins_tried": ["singlet", "triplet"], "starts_relaxed": {"by the learned potential": 38, "by DFT, until clearly higher": 6}, "in_PBE0-D3(BJ)": {"bonds_to_the_centre": [{"ligand": "OEt", "count": 1, "distances_Å": {"Sn–O": 1.966}, "bond_order": 0.88, "relaxed_force_constant_N_per_m": 305, "ligand's_intrinsic_charge_e": -0.46}, {"ligand": "OEt", "count": 1, "distances_Å": {"Sn–O": 1.987}, "bond_order": 0.81, "relaxed_force_constant_N_per_m": 282, "ligand's_intrinsic_charge_e": -0.49}], "angles_degrees": {"O–Sn–O": [94]}, "centre's_charge_e": {"intrinsic": 0.95, "Bader": 1.3}, "dipole_moment_D": 1.72, "highest_filled_level_eV": -7.21, "orbital_gap_eV": 5.26, "zero_point_energy_kJ_per_mol": 366.4, "entropy_at_298_K_J_per_mol_K": 428, "strongest_harmonic_infrared_bands_[cm⁻¹,km/mol]": [[538, 94], [1097, 153], [1129, 180], [1142, 144], [3021, 116]], "atoms_Å": "Sn 0.000 0.000 0.000; C 3.244 -1.552 -1.039; C 1.962 -1.413 -1.831; O 0.826 -1.480 -0.996; H 3.239 -2.476 -0.460; H 3.360 -0.708 -0.355; H 4.109 -1.567 -1.707; H 1.880 -2.230 -2.556; H 1.980 -0.472 -2.391; C 2.509 3.099 0.440; C 1.256 2.723 -0.320; O 1.275 1.365 -0.677; H 3.394 2.866 -0.154; H 2.518 4.167 0.672; H 2.574 2.543 1.378; H 1.185 3.324 -1.235; H 0.371 2.976 0.286"}}, {"species": "Sn(OEt)", "name": "ethoxotin", "formula": "C2H5OSn", "spin": "doublet", "⟨S²⟩_in_ωB97M-V": 0.753, "spins_tried": ["doublet", "quartet"], "starts_relaxed": {"by the learned potential": 50, "by DFT, until clearly higher": 4}, "in_PBE0-D3(BJ)": {"bonds_to_the_centre": [{"ligand": "OEt", "count": 1, "distances_Å": {"Sn–O": 1.975}, "bond_order": 0.93, "relaxed_force_constant_N_per_m": 299, "ligand's_intrinsic_charge_e": -0.45}], "centre's_charge_e": {"intrinsic": 0.45, "Bader": 0.65}, "centre's_intrinsic_spin_population": 0.98, "dipole_moment_D": 1.04, "highest_filled_level_eV": -4.61, "orbital_gap_eV": 2.08, "zero_point_energy_kJ_per_mol": 181.9, "entropy_at_298_K_J_per_mol_K": 336, "strongest_harmonic_infrared_bands_[cm⁻¹,km/mol]": [[558, 71], [1093, 69], [1130, 162], [2981, 62], [3119, 37]], "atoms_Å": "Sn 0.000 0.000 0.000; C 3.938 0.320 -0.383; C 2.710 1.051 -0.881; O 1.641 0.157 -1.087; H 4.218 -0.472 -1.080; H 3.745 -0.135 0.591; H 4.781 1.007 -0.279; H 2.932 1.539 -1.837; H 2.435 1.843 -0.170"}}, {"species": "OEt", "name": "ethoxyl radical", "formula": "C2H5O", "smiles": "CC[O]", "spin": "doublet", "⟨S²⟩_in_ωB97M-V": 0.754}], "run_times": ["search over shapes, conformers and spins, with the learned potential OrbMol-v2, 3 runs (8 to 17 atoms): 22 to 129 s each on 4 vCPUs (AMD EPYC).", "PBE0-D3(BJ) relaxations and vibrations, in the DFT code (17 atoms): 427 s on 8 vCPUs (AMD EPYC).", "single points in four functionals, with PBE0's charges and bond orders, in the DFT code (17 atoms): 134 s on 8 vCPUs (AMD EPYC).", "PBE0-D3(BJ) relaxations and vibrations, in the DFT code, 2 runs (8 to 9 atoms): 45 to 379 s each on 4 vCPUs (AMD EPYC).", "single points in four functionals, with PBE0's charges and bond orders, in the DFT code, 2 runs (8 to 9 atoms): 31 to 137 s each on 4 vCPUs (AMD EPYC).", "PBE0 single points without and with spin–orbit coupling, in the DFT code, 3 runs (8 to 17 atoms): 15 to 56 s each on 4 vCPUs (AMD EPYC).", "CCSD(T) in a triple-zeta basis, and MP2 in a quadruple-zeta one, in the DFT code (17 atoms): 327 s on 16 vCPUs (AMD EPYC).", "CCSD(T) in a triple-zeta basis, and MP2 in a quadruple-zeta one, in the DFT code, 2 runs (8 to 9 atoms): 27 to 264 s each on 8 vCPUs (AMD EPYC).", "PBE0-D3(BJ) single points of the two unrelaxed fragments, in the DFT code (9 atoms): 15 s on 4 vCPUs (AMD EPYC)."]}